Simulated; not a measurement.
{"formula": "MgAl4O7", "space_group": "C2/c", "property": "Seebeck coefficient against doping and temperature", "of": {"carriers": "holes"}, "method": {"name": "Boltzmann equation at a constant relaxation time, on HSE06's bands with spin–orbit coupling, as our own script fitted them to its levels and r²SCAN's", "program": "The DFT code and BoltzTraP2 26.3.1"}, "notes": ["BoltzTraP2 interpolated the bands from 158 k-points that symmetry leaves distinct, and misses further points near the edges by about 2 meV.", "Each mass is that of one parabolic band with as many holes and the same conductivity or Seebeck coefficient.", "The values without an axis are for grains of all orientations side by side. In so low a symmetry the axes are the conductivity's principal ones, which are found anew at each doping and temperature.", "While one sign of carrier conducts, the coefficient depends on how the relaxation time changes with energy, and not on its length. The second set of values has scattering in proportion to the density of states, which in doped crystals missed measurements by more, nearly always falling short, and sometimes had the wrong sign.", "Doping only moves the Fermi level in the static crystal's bands, which is crude at 10²¹ per cm³. Phonon drag and polarons are left out, and whether the crystal can be so doped or so heated isn't calculated.", "The remaining notes are on the crystal's structure and ground state.", "The gap in r²SCAN is typically 20 to 30% too narrow, by our tests."], "caution": "Some of these results are doubtful; see the notes after them.", "structure": {"cell": {"a": 12.331, "b": 8.648, "c": 5.273, "beta": 105.94}, "sites": [["Mg", "4e", 0, 0.2132, 0.25], ["Al", "8f", 0.1203, 0.4377, 0.7106], ["Al", "8f", 0.1509, 0.0832, 0.8284], ["O", "4e", 0, 0.4599, 0.25], ["O", "8f", 0.1067, 0.2442, 0.6259], ["O", "8f", 0.1078, 0.0786, 0.12], ["O", "8f", 0.1988, 0.4428, 0.0522]], "relaxed_in": "r²SCAN", "starting_structure": "a guess, made by putting other elements into another crystal's structure, and relaxing or resizing it with learned potentials"}, "values": {"net_doping_per_cm3": [1e+18, 1e+19, 1e+20, 1e+21], "seebeck_coefficient_microvolt_per_K": {"300 K": [639, 442, 253, 113], "600 K": [780, 582, 385, 203], "900 K": [841, 643, 445, 253]}, "seebeck_coefficient_with_scattering_by_density_of_states_microvolt_per_K": {"300 K": [552, 355, 165, 4], "600 K": [699, 501, 305, 132], "900 K": [801, 603, 407, 228]}, "seebeck_coefficient_by_axis_microvolt_per_K": {"best conducting": {"300 K": [629, 432, 244, 103], "600 K": [767, 569, 373, 193], "900 K": [846, 648, 451, 266]}, "second": {"300 K": [646, 448, 258, 108], "600 K": [823, 625, 428, 242], "900 K": [854, 656, 457, 253]}, "third": {"300 K": [662, 464, 277, 142], "600 K": [762, 564, 367, 178], "900 K": [810, 611, 413, 218]}}, "conductivity_over_relaxation_time_1e18_per_ohm_m_s": {"300 K": [0.0079, 0.079, 0.73, 4.4], "600 K": [0.0032, 0.032, 0.32, 2.6], "900 K": [0.0022, 0.022, 0.22, 2.0]}, "conductivity_over_relaxation_time_by_axis_1e18_per_ohm_m_s": {"best conducting": {"300 K": [0.014, 0.14, 1.3, 7.3], "600 K": [0.0053, 0.052, 0.51, 4.1], "900 K": [0.0034, 0.034, 0.34, 3.1]}, "second": {"300 K": [0.0052, 0.052, 0.49, 3.1], "600 K": [0.0024, 0.024, 0.23, 2.1], "900 K": [0.0019, 0.019, 0.18, 1.7]}, "third": {"300 K": [0.0044, 0.044, 0.41, 2.9], "600 K": [0.0021, 0.021, 0.2, 1.6], "900 K": [0.0012, 0.012, 0.12, 1.1]}}, "fermi_level_below_the_valence_band_top_eV": {"300 K": [-0.13, -0.07, -0.01, 0.07], "600 K": [-0.35, -0.23, -0.11, 0.01], "900 K": [-0.6, -0.42, -0.24, -0.05]}, "conductivity_mass_in_electron_masses": {"300 K": [3.6, 3.6, 3.9, 6.4], "600 K": [8.7, 8.7, 8.9, 11], "900 K": [13, 13, 13, 14]}, "seebeck_mass_in_electron_masses": {"300 K": [3.1, 3.1, 3.2, 4.2], "600 K": [4.6, 4.6, 4.6, 4.9], "900 K": [4.9, 4.9, 4.9, 5.0]}, "highest_power_factor_over_relaxation_time_1e10_W_per_m_K2_s": {"300 K": 6.0, "600 K": 11, "900 K": 13}, "doping_at_that_power_factor_per_cm3": {"300 K": 5e+20, "600 K": 1e+21, "900 K": 1e+21}, "seebeck_coefficient_at_that_power_factor_microvolt_per_K": {"300 K": 149, "600 K": 203, "900 K": 253}, "gap_of_these_bands_eV": 6.17}, "ground_state": {"method": "r²SCAN", "program": "dft", "energy_above_hull_meV_per_atom": 54, "magnetic_order": "none"}, "notes_on_the_results": {"notes": ["The bands are r²SCAN's, corrected by a fit to HSE06's own levels at 38 k-points. Near the edges the fit misses a point that is left out of it by about 6 meV, on average.", "The bands have a gap of 6.17 eV, against a gap of 5.12 eV in r²SCAN with spin–orbit coupling.", "Within 0.3 eV of their top, the valence bands have maxima at Γ (one valley), at a point near k = (0.53, 0.1, 0.26) (2 valleys, 0.09 eV lower) and at Γ (one valley, 0.13 eV lower). Here k is in the reciprocal axes of the conventional cell. Valleys with a barrier of under 15 meV between them count as one.", "The highest power factor is sought among the dopings of 10¹⁷ to 10²¹ per cm³ that give the coefficient the carriers' own sign, and leave the Fermi level within 0.5 eV of the gap. At 600 and 900 K it is still rising at one of those limits."], "on_the_method": {"known_error": "In our only tests with gaps over 1 eV in r²SCAN, on three oxides and TiCoSb, whose gaps reach 2.2 eV, it fell short of all 14 measured coefficients, typically by a third."}}, "run_times": {"this_property": ["r²SCAN+SOC single point with band energies, 4 runs (24 atoms, 36 k-points): from 15 s (bands at 8 k-points) to 47 s (bands at 98 k-points) on 16 vCPUs (AMD EPYC), summing to 1.8 min.", "Gaussian-process model of a hybrid's correction to the bands, 3 runs: 1 to 2 s each on 4 vCPUs (Intel Xeon), summing to 4 s.", "HSE06+SOC single point with band energies, 2 runs (24 atoms, 18 k-points, light settings): 2.4 min (bands at 12 k-points) and 3.4 min (bands at 18 k-points) on 16 vCPUs (AMD EPYC).", "BoltzTraP2, band interpolation and Boltzmann transport (24 atoms, 12 bands, 158 irreducible k-points): 5 s on 4 vCPUs (Intel Xeon).", "BoltzTraP2, band interpolation and search for valleys (24 atoms, 12 bands, 158 irreducible k-points): 2 s on 4 vCPUs (Intel Xeon).", "Together these used 2.0 vCPU-hours."]}}